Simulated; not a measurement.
{"material": "amorphous SiO₂/largely crystalline HfO₂ with an oxide layer of Ac", "family": "dipole layers between amorphous silica and largely crystalline hafnia", "design": {"dopant": "Ac", "codopant": null, "share": 50}, "added_cations_1e14_per_cm2": {"Ac": 7.26}, "method": "Learned potentials made this structure. NEP89 quenched the two films, and PET-MAD relaxed them, and then, with every mass set to 25 u, melted the middle of the stack at 5000 K, held it at 3200 K for 4.5 ps, cooled it to 1400 K in 9 ps and then to 100 K, and relaxed it. r²SCAN at 500 eV (PAW, Γ point, dipole correction) then relaxed it for up to 12 steps, towards 0.12 eV/Å. Atoms tagged 0 stayed where the potentials put them, and those tagged 2 moved as one body. The undoped stacks' and crystalline oxides' values were calculated beforehand in the DFT code, with the same PAW files. A threshold shift is the vacuum step of a blank, which is the same stack with a layer of HfO₂, less this stack's.", "check_against_measurements": "This method missed its check: for six elements, differences between mean shifts were 0.32 V off, where 0.25 was allowed and predicting no change gives 0.44. That supports a large change's direction, and not its size. The other quantities are unchecked. No measured shift was compared for Ac.", "limits": "There is no silicon channel, gate metal or fixed charge, and the layer was put at the interface by hand. The potentials have no explicit long-range electrostatics. PET-MAD's energies favour large dipoles more than r²SCAN's do, so it probably exaggerates differences between layers. The slab's free faces can set its gap. The melt's height is fixed by an assumed volume for each oxide, which the added thickness mostly repeats.", "note": "This is one small glass. Its step scatters from glass to glass by 0.6 to 1.2 V, depending on the layer, so only the mean of many is a prediction. A state's shares are as the DFT code divides it among the atoms, and another division would give other shares.", "zero_of_the_shifts": "The blank only adds HfO₂ to HfO₂, which should shift nothing, yet its vacuum step lies 0.26 ± 0.05 V from that of the stack with no layer, for an unknown cause. So the zero of these shifts is unsure by about that much, and those from the blank were mostly more negative than the measured ones.", "threshold_shift_of_all_cells_V": {"mean": -0.705, "standard_error": 0.076, "cells": 128, "mean_from_the_stack_with_no_layer": -0.44}, "r2SCAN": {"vacuum_step_hafnia_less_silica_eV": -1.573, "slab_gap_eV": 3.906, "highest_filled_state_shares": {"Si": 0.01, "O": 0.88, "Hf": 0.01, "Ac": 0.1}, "lowest_empty_state_shares": {"Si": 0.0, "O": 0.4, "Hf": 0.6, "Ac": 0.0}, "threshold_shift_V": 0.064, "largest_force_left_eV_per_angstrom": 0.058, "dopants": {"Ac": {"effective_coordination_number": 5.92, "oxygen_bond_angstrom": 2.542, "share_of_its_oxygens_on_Si": 0.38, "share_of_its_oxygens_on_Hf": 0.55}}, "Si_O_Si_bridges": 43, "oxygens_on_one_Si": 10, "O_O_bonds": 0}, "structure_from_the_learned_potentials": {"cell_angstrom": [10.5, 10.5, 30.0], "elements": "Si O O O O O O Si O Si O O Si O Si Si O O O O O O O Si O Si Si Si O Si O O Si O Si O O O Si Si O O O O O O Si Si O O O O O O Si Si O O O O O Si Si O O O O Si O Si O Si O Hf Hf O Hf Hf Hf O O Hf Hf O O Hf Hf O Hf O O O O O O O Hf O Hf Hf O O O Hf O O O O O O Hf O O Hf O O O Hf O O O Hf O O O Hf O Hf O O O O O O O Hf Hf O Hf Hf O O O O O Ac Ac O Ac Ac O O Ac Ac Ac Ac O O O O O O O O", "tags": "00010101010100010110011010101001110000010110100111100011001011001011111012222121222122121121212221111221221122111111122222211221112121211221211111111111111111111111", "positions_angstrom": [[4.192, 7.309, 6.342], [10.113, 2.678, 7.018], [5.676, 0.878, 5.22], [4.504, 4.548, 12.325], [7.445, 2.252, 6.725], [2.579, 7.792, 10.459], [2.158, 2.069, 6.496], [3.804, 8.401, 11.33], [2.629, 6.923, 6.114], [4.274, 2.97, 11.986], [1.363, 6.406, 8.442], [9.126, 10.395, 15.113], [7.486, 5.762, 8.676], [6.693, 7.176, 8.563], [5.198, 10.013, 6.039], [8.387, 0.322, 9.881], [8.448, 8.192, 6.475], [7.858, 5.334, 10.198], [8.329, 7.719, 11.393], [10.499, 6.681, 6.075], [5.989, 3.708, 5.352], [1.188, 1.946, 14.633], [0.04, 7.936, 10.052], [3.377, 1.341, 7.292], [9.554, 10.223, 10.875], [1.363, 6.176, 6.815], [7.502, 0.066, 15.123], [5.959, 2.256, 6.102], [10.43, 8.709, 12.643], [1.162, 3.162, 7.178], [6.44, 9.789, 7.06], [9.355, 5.535, 12.49], [1.291, 6.918, 9.973], [6.753, 0.102, 13.599], [8.837, 1.728, 7.323], [5.156, 6.067, 5.982], [8.263, 9.516, 8.878], [6.666, 4.734, 7.722], [5.213, 7.354, 9.18], [0.533, 5.503, 12.634], [4.788, 8.552, 5.436], [7.241, 0.722, 10.969], [5.003, 6.022, 10.155], [4.737, 2.256, 7.202], [3.67, 2.817, 10.518], [1.644, 3.34, 8.734], [6.424, 5.077, 6.128], [7.06, 1.33, 12.485], [8.236, 2.194, 13.122], [5.625, 2.174, 12.402], [2.842, 4.009, 15.186], [8.926, 6.031, 7.993], [8.643, 1.626, 8.93], [3.774, 10.405, 6.708], [2.042, 3.211, 14.056], [8.109, 6.115, 11.605], [4.245, 7.67, 7.94], [7.83, 5.786, 5.628], [5.022, 8.582, 10.249], [1.404, 4.589, 6.492], [1.052, 6.449, 13.801], [9.682, 8.616, 11.234], [8.938, 6.659, 6.482], [8.978, 0.225, 6.71], [3.188, 2.461, 13.116], [2.813, 1.052, 8.789], [1.09, 5.753, 11.109], [2.292, 2.246, 9.774], [1.307, 1.704, 10.874], [5.149, 5.923, 11.788], [6.672, 5.967, 12.356], [8.029, 9.513, 7.268], [0.002, 5.15, 16.317], [9.474, 1.484, 24.353], [4.226, 9.317, 23.252], [0.727, 7.878, 24.777], [5.974, 1.482, 24.354], [0.57, 2.913, 19.276], [9.474, 6.733, 24.352], [4.154, 9.575, 21.039], [2.476, 8.2, 22.96], [7.723, 9.32, 23.256], [2.475, 6.73, 24.349], [4.225, 4.665, 20.828], [0.721, 5.437, 24.719], [0.725, 4.066, 23.251], [9.411, 5.773, 20.688], [7.72, 5.44, 24.726], [2.44, 0.43, 20.649], [0.73, 1.548, 20.774], [7.726, 2.632, 24.78], [1.863, 9.535, 14.857], [5.975, 2.952, 22.964], [5.485, 7.369, 19.569], [7.726, 7.881, 24.78], [4.224, 7.878, 24.778], [7.723, 4.07, 23.254], [9.643, 4.429, 19.094], [8.94, 5.601, 17.413], [5.721, 0.446, 20.609], [0.638, 6.864, 20.831], [2.475, 2.95, 22.959], [4.222, 2.629, 24.778], [4.064, 8.536, 18.849], [7.72, 0.191, 24.728], [9.463, 0.231, 22.769], [2.164, 4.371, 19.038], [5.493, 10.039, 18.825], [0.727, 2.628, 24.777], [2.47, 0.226, 22.767], [2.241, 5.601, 20.691], [7.845, 6.996, 21.082], [4.0, 8.04, 16.933], [4.029, 3.132, 19.405], [4.078, 1.669, 20.94], [2.642, 7.038, 19.292], [0.74, 9.527, 21.082], [0.725, 9.316, 23.252], [9.473, 8.205, 22.964], [5.97, 0.23, 22.768], [0.721, 0.188, 24.721], [4.224, 4.068, 23.251], [2.471, 5.476, 22.767], [6.033, 2.293, 19.495], [7.96, 3.792, 17.078], [5.975, 6.73, 24.353], [5.969, 5.479, 22.766], [6.286, 5.932, 20.666], [7.622, 10.104, 20.867], [9.747, 9.693, 18.92], [4.225, 0.187, 24.724], [9.027, 1.958, 19.62], [5.976, 8.203, 22.965], [7.141, 5.376, 18.904], [9.462, 5.48, 22.767], [7.691, 3.373, 19.118], [9.555, 0.283, 20.626], [9.474, 2.954, 22.964], [2.475, 1.481, 24.351], [0.683, 8.225, 19.228], [4.224, 5.436, 24.722], [3.985, 0.831, 15.824], [7.727, 4.266, 21.08], [0.692, 4.303, 21.132], [0.961, 7.874, 17.241], [1.258, 0.257, 12.662], [10.279, 8.047, 15.046], [6.679, 9.434, 15.92], [2.327, 5.758, 16.913], [5.161, 2.781, 15.669], [7.215, 1.526, 15.793], [9.477, 6.981, 18.926], [1.781, 0.503, 16.788], [9.364, 2.745, 15.312], [7.526, 8.619, 18.243], [4.368, 9.226, 14.797], [8.317, 7.176, 16.444], [4.358, 7.224, 12.397], [3.446, 9.639, 12.267], [4.486, 3.791, 17.614], [2.507, 1.836, 18.965], [0.266, 2.27, 17.413], [2.304, 9.688, 18.977], [0.948, 3.984, 13.125]]}, "structure_after_r2SCAN": {"cell_angstrom": [10.5, 10.5, 30.0], "elements": "Si O O O O O O Si O Si O O Si O Si Si O O O O O O O Si O Si Si Si O Si O O Si O Si O O O Si Si O O O O O O Si Si O O O O O O Si Si O O O O O Si Si O O O O Si O Si O Si O Hf Hf O Hf Hf Hf O O Hf Hf O O Hf Hf O Hf O O O O O O O Hf O Hf Hf O O O Hf O O O O O O Hf O O Hf O O O Hf O O O Hf O O O Hf O Hf O O O O O O O Hf Hf O Hf Hf O O O O O Ac Ac O Ac Ac O O Ac Ac Ac Ac O O O O O O O O", "tags": "00010101010100010110011010101001110000010110100111100011001011001011111012222121222122121121212221111221221122111111122222211221112121211221211111111111111111111111", "positions_angstrom": [[4.192, 7.309, 6.342], [10.113, 2.678, 7.018], [5.676, 0.878, 5.22], [4.379, 4.56, 12.327], [7.445, 2.252, 6.725], [2.473, 7.903, 10.37], [2.158, 2.069, 6.496], [3.714, 8.438, 11.265], [2.629, 6.923, 6.114], [4.102, 2.993, 11.948], [1.363, 6.406, 8.442], [8.765, 10.352, 14.912], [7.486, 5.762, 8.676], [6.693, 7.176, 8.563], [5.198, 10.013, 6.039], [8.25, 0.346, 9.849], [8.448, 8.192, 6.475], [7.799, 5.269, 10.185], [8.128, 7.702, 11.171], [10.499, 6.681, 6.075], [5.989, 3.708, 5.352], [0.764, 1.948, 14.322], [-0.09, 8.035, 9.826], [3.377, 1.341, 7.292], [9.32, 10.226, 10.928], [1.363, 6.176, 6.815], [7.151, 0.072, 14.851], [5.959, 2.256, 6.102], [10.285, 8.483, 12.418], [1.162, 3.162, 7.178], [6.44, 9.789, 7.06], [9.202, 5.687, 12.524], [1.184, 7.035, 9.915], [6.557, -0.024, 13.278], [8.837, 1.728, 7.323], [5.156, 6.067, 5.982], [8.263, 9.516, 8.878], [6.666, 4.734, 7.722], [5.213, 7.354, 9.18], [0.395, 5.608, 12.601], [4.788, 8.552, 5.436], [6.938, 0.705, 10.716], [4.956, 6.014, 10.121], [4.737, 2.256, 7.202], [3.573, 2.896, 10.457], [1.644, 3.34, 8.734], [6.424, 5.077, 6.128], [6.812, 1.265, 12.259], [8.049, 2.133, 12.735], [5.41, 2.146, 12.334], [2.399, 3.99, 15.008], [8.926, 6.031, 7.993], [8.643, 1.626, 8.93], [3.774, 10.405, 6.708], [1.699, 3.179, 13.829], [7.968, 6.128, 11.555], [4.245, 7.67, 7.94], [7.83, 5.786, 5.628], [4.981, 8.579, 10.234], [1.404, 4.589, 6.492], [0.932, 6.399, 13.878], [9.493, 8.582, 11.043], [8.938, 6.659, 6.482], [8.978, 0.225, 6.71], [2.968, 2.484, 13.017], [2.813, 1.052, 8.789], [0.928, 5.942, 11.094], [2.238, 2.232, 9.758], [1.199, 1.693, 10.792], [5.02, 5.927, 11.759], [6.548, 5.976, 12.335], [8.029, 9.513, 7.268], [-0.752, 5.2, 15.94], [8.647, 1.501, 23.976], [3.399, 9.334, 22.875], [-0.099, 7.896, 24.4], [5.148, 1.499, 23.977], [-0.202, 2.916, 18.882], [8.647, 6.75, 23.975], [3.346, 9.585, 20.695], [1.649, 8.218, 22.583], [6.897, 9.337, 22.878], [1.649, 6.747, 23.972], [3.412, 4.651, 20.53], [-0.105, 5.455, 24.342], [-0.102, 4.084, 22.874], [8.607, 5.766, 20.291], [6.893, 5.457, 24.348], [1.648, 0.464, 20.284], [-0.079, 1.551, 20.388], [6.899, 2.65, 24.402], [1.452, 9.472, 14.616], [5.149, 2.97, 22.587], [4.68, 7.376, 19.332], [6.9, 7.899, 24.403], [3.398, 7.896, 24.401], [6.897, 4.087, 22.876], [8.848, 4.398, 18.726], [8.175, 5.578, 17.031], [4.939, 0.458, 20.229], [-0.175, 6.855, 20.489], [1.648, 2.967, 22.581], [3.396, 2.646, 24.401], [3.283, 8.529, 18.578], [6.893, 0.208, 24.351], [8.636, 0.248, 22.391], [1.378, 4.376, 18.683], [4.721, 10.014, 18.494], [-0.099, 2.646, 24.4], [1.644, 0.243, 22.39], [1.428, 5.592, 20.315], [7.05, 6.99, 20.729], [3.403, 7.917, 16.707], [3.247, 3.156, 19.076], [3.302, 1.674, 20.612], [1.861, 7.064, 19.009], [-0.061, 9.54, 20.736], [-0.101, 9.334, 22.874], [8.647, 8.222, 22.587], [5.144, 0.247, 22.391], [-0.105, 0.205, 24.344], [3.398, 4.085, 22.874], [1.645, 5.493, 22.389], [5.262, 2.261, 19.127], [7.138, 3.808, 16.709], [5.148, 6.748, 23.976], [5.142, 5.496, 22.389], [5.496, 5.915, 20.305], [6.821, 10.099, 20.543], [8.945, 9.665, 18.597], [3.399, 0.205, 24.346], [8.213, 1.939, 19.213], [5.149, 8.221, 22.587], [6.429, 5.436, 18.573], [8.636, 5.497, 22.39], [6.906, 3.376, 18.731], [8.747, 0.294, 20.239], [8.648, 2.972, 22.587], [1.648, 1.498, 23.974], [-0.092, 8.226, 18.891], [3.398, 5.454, 24.345], [3.453, 0.832, 15.723], [6.919, 4.239, 20.716], [-0.134, 4.305, 20.774], [0.262, 7.941, 16.929], [1.01, 0.148, 12.512], [9.655, 7.952, 14.768], [6.253, 9.543, 15.712], [1.745, 5.833, 16.492], [4.683, 2.792, 15.516], [6.814, 1.585, 15.326], [8.741, 6.955, 18.541], [1.115, 0.448, 16.455], [8.904, 2.851, 14.914], [6.758, 8.538, 17.969], [3.944, 9.227, 14.672], [7.55, 7.131, 16.065], [4.195, 7.221, 12.326], [3.334, 9.678, 12.177], [3.86, 3.951, 17.423], [1.744, 1.849, 18.635], [-0.454, 2.272, 17.053], [1.536, 9.697, 18.66], [0.717, 4.027, 12.853]]}, "run_times": ["melt and quench of 2 cells with the learned potential PET-MAD, 64 runs (164 atoms): 2,915 to 5,634 s each on 4 vCPUs (AMD EPYC, Intel Xeon).", "r²SCAN relaxation, 128 runs (164 atoms): 361 to 2,056 s each on 16 vCPUs (AMD EPYC, Intel Xeon).", "HSE06 single point, 4 runs (164 atoms): 862 to 1,192 s each on 16 vCPUs (AMD EPYC)."]}